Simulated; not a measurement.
{"material": "amorphous SiO₂/largely crystalline HfO₂ with an oxide layer of 50% La and 50% Tm", "family": "dipole layers between amorphous silica and largely crystalline hafnia", "design": {"dopant": "La", "codopant": "Tm", "share": 50}, "added_cations_1e14_per_cm2": {"La": 3.63, "Tm": 3.63}, "method": "Learned potentials made this structure. NEP89 quenched the two films, and PET-MAD relaxed them, and then, with every mass set to 25 u, melted the middle of the stack at 5000 K, held it at 3200 K for 4.5 ps, cooled it to 1400 K in 9 ps and then to 100 K, and relaxed it. r²SCAN in our DFT code at 500 eV (PAW, Γ point, dipole correction) then relaxed it for up to 12 steps, towards 0.12 eV/Å. Atoms tagged 0 stayed where the potentials put them, and those tagged 2 moved as one body. The undoped stacks' and crystalline oxides' values were calculated beforehand in our DFT code, with the same PAW files. A threshold shift is the vacuum step of a blank, which is the same stack with a layer of HfO₂, less this stack's. The learned potential is poor for open 4f shells, so it melted Lu in place of Tm, and only the DFT relaxation tells the two apart. There Tm is trivalent, with its 4f electrons held in the core, so their levels are left out of the gap.", "check_against_measurements": "This method missed its check: for six elements, differences between mean shifts were 0.32 V off, where 0.25 was allowed and predicting no change gives 0.44. That supports a large change's direction, and not its size. The other quantities are unchecked. No measured shift was compared for Tm.", "limits": "There is no silicon channel, gate metal or fixed charge, and the layer was put at the interface by hand. The potentials have no explicit long-range electrostatics. PET-MAD's energies favour large dipoles more than r²SCAN's do, so it probably exaggerates differences between layers. The slab's free faces can set its gap. The melt's height is fixed by an assumed volume for each oxide, which the added thickness mostly repeats.", "note": "This is one small glass. Its step scatters from glass to glass by 0.6 to 1.2 V, depending on the layer, so only the mean of many is a prediction. A state's shares are as our DFT code divides it among the atoms, and another division would give other shares.", "caution": "Some of these results are doubtful; see the notes after them.", "zero_of_the_shifts": "The blank only adds HfO₂ to HfO₂, which should shift nothing, yet its vacuum step lies 0.26 ± 0.05 V from that of the stack with no layer, for an unknown cause. So the zero of these shifts is unsure by about that much, and those from the blank were mostly more negative than the measured ones.", "threshold_shift_of_all_cells_V": {"mean": -0.441, "standard_error": 0.075, "cells": 128, "mean_from_the_stack_with_no_layer": -0.177}, "r2SCAN": {"vacuum_step_hafnia_less_silica_eV": -1.061, "slab_gap_eV": 3.952, "highest_filled_state_shares": {"Si": 0.0, "O": 0.94, "Hf": 0.02, "Tm": 0.03, "La": 0.01}, "lowest_empty_state_shares": {"Si": 0.0, "O": 0.4, "Hf": 0.6, "Tm": 0.0, "La": 0.0}, "threshold_shift_V": -0.78, "largest_force_left_eV_per_angstrom": 0.597, "dopants": {"La": {"effective_coordination_number": 4.84, "oxygen_bond_angstrom": 2.413, "share_of_its_oxygens_on_Si": 0.22, "share_of_its_oxygens_on_Hf": 0.61}, "Tm": {"effective_coordination_number": 5.35, "oxygen_bond_angstrom": 2.196, "share_of_its_oxygens_on_Si": 0.47, "share_of_its_oxygens_on_Hf": 0.47}}, "Si_O_Si_bridges": 41, "oxygens_on_one_Si": 13, "O_O_bonds": 0}, "structure_from_the_learned_potentials": {"cell_angstrom": [10.5, 10.5, 30.0], "elements": "Si O O O O Si Si O O O Si O Si O O Si Si O Si Si O O O O O O O Si O O Si O O O O O O O Si O Si Si O O Si O Si O O O O Si O O O O Si O O O Si O O Si O O Si O O Si Si Si O O O O Hf O O Hf Hf O O O O O Hf O O O O O Hf O O O Hf O O O O O O Hf O O Hf Hf Hf O O O O O Hf O O Hf Hf Hf O O Hf O O Hf O O O O Hf Hf O O Hf O Hf O Hf Hf O Hf Hf O O Tm O O La Tm O O O La Tm O O La La O Tm O O O", "tags": "11111010010010001101010101001101001111001001101010010010000111100101101111211121121112111212112221221111212212122111111222222121212211222212222211111111111111111111", "positions_angstrom": [[6.517, 3.776, 11.914], [5.726, 5.161, 11.71], [9.919, 9.379, 12.024], [5.848, 9.358, 14.42], [7.17, 3.756, 13.423], [1.683, 9.349, 6.217], [9.209, 6.764, 9.926], [3.358, 4.165, 8.813], [4.925, 0.256, 5.975], [8.333, 7.886, 10.666], [9.61, 0.079, 6.402], [5.833, 0.377, 8.442], [4.143, 1.774, 11.774], [0.012, 7.313, 9.094], [5.95, 8.423, 5.645], [5.747, 9.278, 8.711], [8.795, 2.537, 10.168], [0.167, 1.756, 15.822], [7.364, 8.308, 6.489], [3.994, 9.587, 19.403], [2.105, 6.207, 8.06], [4.843, 0.113, 12.24], [8.967, 1.576, 6.223], [7.084, 1.133, 13.793], [4.511, 8.769, 7.766], [5.258, 9.064, 10.2], [7.072, 8.589, 8.073], [4.584, 9.181, 6.172], [9.091, 1.105, 10.863], [2.815, 9.039, 11.687], [1.116, 0.447, 8.522], [3.38, 2.296, 13.082], [8.209, 4.13, 6.914], [3.106, 8.949, 5.494], [9.677, 5.782, 11.15], [4.984, 7.639, 12.223], [7.742, 3.522, 10.912], [7.272, 9.698, 12.162], [8.014, 2.541, 7.146], [8.266, 6.064, 8.814], [8.434, 8.577, 12.129], [0.682, 6.831, 7.689], [0.907, 7.991, 6.61], [0.876, 1.082, 12.199], [4.372, 9.005, 11.545], [1.533, 2.036, 8.507], [6.274, 10.328, 13.262], [8.243, 2.182, 8.717], [1.555, 5.059, 10.454], [2.145, 10.183, 7.529], [6.48, 2.259, 6.738], [10.446, 0.28, 11.242], [10.131, 0.107, 7.959], [10.202, 5.732, 7.033], [5.691, 2.663, 15.395], [7.892, 6.78, 6.32], [8.597, 5.654, 7.264], [3.987, 2.076, 7.547], [8.492, 9.428, 6.082], [5.574, 2.5, 11.706], [0.226, 4.486, 11.173], [3.834, 6.307, 10.192], [10.155, 3.399, 10.101], [5.31, 1.259, 7.179], [0.48, 10.253, 5.523], [3.496, 1.885, 10.271], [3.064, 2.584, 8.745], [0.916, 10.362, 10.003], [2.766, 1.517, 15.674], [2.675, 5.5, 9.38], [4.41, 6.161, 11.734], [7.058, 2.569, 14.593], [1.437, 1.036, 18.488], [0.02, 2.973, 20.453], [1.988, 9.402, 22.692], [2.794, 8.21, 14.86], [7.477, 9.52, 18.884], [7.353, 9.013, 17.02], [8.986, 9.402, 22.691], [2.191, 6.896, 20.381], [0.339, 4.604, 19.185], [3.738, 9.076, 24.505], [3.428, 0.109, 20.599], [10.375, 3.804, 17.454], [0.272, 0.384, 20.824], [1.984, 1.429, 22.491], [1.484, 2.629, 17.034], [1.449, 8.579, 19.933], [3.899, 2.646, 20.53], [5.487, 4.15, 22.691], [8.962, 0.527, 18.639], [8.988, 4.154, 22.694], [5.536, 6.532, 20.328], [6.952, 7.854, 19.881], [3.737, 1.383, 24.445], [0.236, 6.635, 24.455], [3.739, 0.014, 22.974], [8.983, 5.512, 18.901], [7.237, 6.634, 24.45], [1.988, 4.153, 22.689], [5.494, 2.772, 18.547], [7.352, 0.265, 20.836], [0.79, 10.192, 14.489], [5.714, 1.674, 20.23], [0.24, 3.824, 24.504], [7.629, 5.75, 15.872], [5.487, 7.929, 24.081], [0.236, 0.016, 22.975], [3.875, 3.403, 15.204], [7.236, 3.824, 24.506], [5.5, 10.309, 19.176], [0.236, 9.077, 24.504], [8.985, 1.43, 22.494], [2.014, 3.357, 19.093], [3.995, 4.048, 18.963], [4.091, 8.057, 20.074], [4.444, 5.339, 15.222], [8.99, 1.62, 20.423], [8.778, 6.789, 20.373], [8.986, 7.93, 24.081], [8.988, 6.681, 22.497], [3.738, 6.633, 24.453], [5.486, 2.678, 24.08], [5.485, 1.429, 22.494], [0.237, 1.383, 24.447], [1.934, 1.768, 20.366], [7.235, 9.075, 24.505], [1.914, 5.845, 18.765], [5.485, 6.677, 22.497], [0.243, 5.942, 20.843], [8.987, 2.678, 24.08], [1.986, 7.931, 24.084], [0.371, 9.404, 17.014], [7.216, 5.548, 20.932], [0.237, 5.268, 22.982], [5.488, 9.4, 22.689], [3.738, 5.267, 22.979], [7.238, 1.382, 24.451], [0.318, 9.786, 18.943], [7.238, 5.266, 22.979], [1.986, 6.681, 22.5], [1.987, 2.678, 24.077], [7.238, 0.016, 22.977], [3.737, 3.824, 24.504], [3.774, 5.46, 20.797], [2.489, 6.075, 14.58], [5.426, 5.515, 18.616], [7.438, 2.773, 20.109], [9.279, 5.515, 14.062], [1.276, 2.055, 13.951], [8.323, 7.619, 13.409], [3.249, 5.701, 12.7], [0.563, 6.804, 13.923], [6.108, 7.361, 15.573], [1.37, 8.67, 13.237], [9.26, 8.55, 19.486], [3.382, 3.62, 17.112], [9.314, 0.05, 15.76], [7.501, 4.109, 17.559], [8.24, 2.689, 15.642], [2.313, 9.868, 16.113], [0.217, 3.952, 12.681], [1.851, 3.963, 15.054], [3.302, 9.498, 17.978]]}, "structure_after_r2SCAN": {"cell_angstrom": [10.5, 10.5, 30.0], "elements": "Si O O O O Si Si O O O Si O Si O O Si Si O Si Si O O O O O O O Si O O Si O O O O O O O Si O Si Si O O Si O Si O O O O Si O O O O Si O O O Si O O Si O O Si O O Si Si Si O O O O Hf O O Hf Hf O O O O O Hf O O O O O Hf O O O Hf O O O O O O Hf O O Hf Hf Hf O O O O O Hf O O Hf Hf Hf O O Hf O O Hf O O O O Hf Hf O O Hf O Hf O Hf Hf O Hf Hf O O Tm O O La Tm O O O La Tm O O La La O Tm O O O", "tags": "11111010010010001101010101001101001111001001101010010010000111100101101111211121121112111212112221221111212212122111111222222121212211222212222211111111111111111111", "positions_angstrom": [[6.666, 4.044, 11.81], [5.96, 5.467, 11.539], [9.912, 9.563, 12.035], [5.934, 9.76, 14.383], [7.372, 4.063, 13.287], [1.683, 9.349, 6.217], [9.182, 6.832, 9.909], [3.358, 4.165, 8.813], [4.925, 0.256, 5.975], [8.376, 8.013, 10.634], [9.61, 0.079, 6.402], [5.833, 0.377, 8.442], [4.257, 1.979, 11.682], [0.012, 7.313, 9.094], [5.95, 8.423, 5.645], [5.747, 9.278, 8.711], [8.836, 2.667, 10.103], [0.251, 2.793, 15.592], [7.364, 8.308, 6.489], [4.338, 10.614, 19.28], [2.105, 6.207, 8.06], [5.003, 0.374, 12.148], [8.967, 1.576, 6.223], [7.294, 1.452, 13.652], [4.511, 8.769, 7.766], [5.359, 9.045, 10.234], [7.072, 8.589, 8.073], [4.584, 9.181, 6.172], [9.135, 1.295, 10.9], [2.912, 9.396, 11.596], [1.116, 0.447, 8.522], [3.379, 2.569, 12.864], [8.209, 4.13, 6.914], [3.106, 8.949, 5.494], [9.657, 5.866, 11.134], [4.813, 7.754, 12.318], [7.816, 3.708, 10.765], [7.327, 9.85, 12.119], [8.014, 2.541, 7.146], [8.266, 6.064, 8.814], [8.478, 8.71, 12.102], [0.682, 6.831, 7.689], [0.907, 7.991, 6.61], [0.991, 1.106, 12.146], [4.454, 9.197, 11.558], [1.533, 2.036, 8.507], [6.429, 10.65, 13.195], [8.243, 2.182, 8.717], [1.576, 5.143, 10.489], [2.145, 10.183, 7.529], [6.48, 2.259, 6.738], [10.45, 0.414, 11.203], [10.131, 0.107, 7.959], [10.202, 5.732, 7.033], [5.536, 2.991, 14.807], [7.892, 6.78, 6.32], [8.597, 5.654, 7.264], [3.987, 2.076, 7.547], [8.492, 9.428, 6.082], [5.622, 2.831, 11.631], [0.197, 4.594, 11.092], [3.832, 6.332, 10.209], [10.203, 3.514, 9.981], [5.31, 1.259, 7.179], [0.48, 10.253, 5.523], [3.59, 1.911, 10.197], [3.064, 2.584, 8.745], [0.878, 10.369, 9.991], [2.835, 2.351, 15.445], [2.675, 5.5, 9.38], [4.525, 6.215, 11.695], [7.067, 2.904, 14.445], [1.727, 2.091, 18.337], [0.368, 4.062, 20.219], [2.337, 10.504, 22.504], [2.911, 8.976, 14.722], [7.835, 10.552, 18.815], [7.884, 10.094, 16.96], [9.336, 10.504, 22.502], [2.538, 7.92, 20.172], [0.672, 5.708, 18.923], [4.087, 10.178, 24.317], [3.843, 1.187, 20.461], [10.569, 4.786, 17.263], [0.619, 1.503, 20.678], [2.333, 2.531, 22.302], [1.681, 3.578, 16.762], [1.858, 9.673, 19.928], [4.232, 3.713, 20.221], [5.836, 5.252, 22.502], [9.33, 1.578, 18.508], [9.337, 5.256, 22.506], [5.859, 7.493, 20.1], [7.285, 8.822, 19.663], [4.086, 2.485, 24.257], [0.585, 7.737, 24.267], [4.088, 1.116, 22.786], [9.311, 6.57, 18.704], [7.587, 7.736, 24.262], [2.338, 5.255, 22.501], [5.847, 3.643, 18.26], [7.695, 1.341, 20.668], [0.92, 10.939, 14.546], [6.013, 2.673, 20.035], [0.589, 4.926, 24.316], [8.118, 6.15, 15.72], [5.836, 9.031, 23.892], [0.585, 1.118, 22.787], [3.956, 4.128, 14.728], [7.585, 4.926, 24.318], [5.848, 11.298, 19.027], [0.586, 10.179, 24.316], [9.334, 2.532, 22.306], [2.336, 4.466, 18.795], [4.361, 4.955, 18.53], [4.457, 9.069, 19.883], [4.787, 6.07, 15.041], [9.346, 2.698, 20.257], [9.102, 7.813, 20.192], [9.336, 9.032, 23.893], [9.338, 7.783, 22.308], [4.088, 7.735, 24.264], [5.836, 3.78, 23.892], [5.834, 2.531, 22.306], [0.586, 2.485, 24.259], [2.248, 2.909, 20.145], [7.584, 10.177, 24.317], [2.154, 7.011, 18.477], [5.834, 7.779, 22.309], [0.603, 6.953, 20.646], [9.336, 3.78, 23.892], [2.335, 9.033, 23.896], [0.726, 10.275, 17.027], [7.546, 6.566, 20.747], [0.587, 6.37, 22.793], [5.837, 10.502, 22.5], [4.087, 6.369, 22.791], [7.587, 2.484, 24.263], [0.694, 10.801, 18.891], [7.587, 6.368, 22.791], [2.335, 7.783, 22.312], [2.336, 3.78, 23.888], [7.588, 1.118, 22.789], [4.086, 4.926, 24.316], [4.089, 6.516, 20.601], [2.83, 6.865, 14.383], [5.757, 6.448, 18.376], [7.752, 3.807, 19.908], [9.846, 5.807, 14.161], [1.352, 2.471, 13.75], [8.359, 7.745, 13.369], [3.609, 5.468, 12.764], [0.878, 7.382, 13.665], [6.503, 7.622, 15.163], [1.446, 9.438, 13.184], [9.616, 9.623, 19.472], [3.684, 4.402, 16.742], [9.458, 0.905, 15.855], [7.959, 4.794, 17.543], [8.045, 3.036, 15.681], [2.585, 10.676, 16.019], [0.221, 4.051, 12.59], [1.94, 4.85, 14.901], [3.59, 10.56, 17.886]]}, "notes_on_the_results": {"known_limit": "Where our DFT code holds a lanthanide's 4f shell in the core, it uses pslibrary's PAW files with an added f projector. That projector was set by agreement with VASP, so a repeat in VASP isn't wholly independent. "}, "run_times": ["melt and quench of 2 cells with the learned potential PET-MAD, 64 runs (164 atoms): 2,121 to 5,505 s each on 4 vCPUs (AMD EPYC, Intel Xeon).", "r²SCAN relaxation in our DFT code, 128 runs (164 atoms): 119 to 1,366 s each on 16 vCPUs (AMD EPYC, Intel Xeon).", "HSE06 single point in our DFT code, 4 runs (164 atoms): 464 to 1,400 s each on 16 vCPUs (AMD EPYC, Intel Xeon)."]}